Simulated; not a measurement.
{"formula": "Ba2RhTaO6", "space_group": "P6_3/mmc", "property": "band gap", "method": {"name": "HSE06, without phonons or spin–orbit coupling, but for the values that name the coupling", "program": "dft", "known_error": "In our tests on 13 compounds of Ru, Rh or Os without moments, to which it gave under 2.3 eV, HSE06's gap was always wider than the measured one, by 0.35 eV on average."}, "notes": ["If this gap lies between the filled and the empty d levels of Rh, excitations within that shell can absorb light far below it.", "The change that spin–orbit coupling makes to the gap is from HSE06 made self-consistent with it."], "values": {"band_gap_eV": 3.68, "gap_type": "indirect", "valence_top_at": "M", "conduction_bottom_at": "Γ", "least_direct_gap_eV": 3.76, "least_direct_gap_at": "M", "band_gap_with_spin_orbit_eV": 3.54, "least_direct_gap_with_spin_orbit_eV": 3.7}, "structure": {"cell": {"a": 5.759, "c": 19.156}, "sites": [["Ba", "2a", 0, 0, 0], ["Ba", "2c", "1/3", "2/3", 0.25], ["Ba", "4f", "1/3", "2/3", 0.6399], ["Rh", "4e", 0, 0, 0.1795], ["Ta", "4f", "1/3", "2/3", 0.0627], ["O", "6g", 0.5, 0, 0], ["O", "6h", 0.8487, 0.6974, 0.25], ["O", "12k", 0.1716, 0.3432, 0.1186]], "relaxed_in": "r²SCAN", "starting_structure": "a guess, made by putting other elements into another crystal's structure, and relaxing or resizing it with learned potentials"}, "ground_state": {"method": "r²SCAN", "program": "dft", "energy_above_hull_meV_per_atom": 0, "band_gap_eV": 2.27, "band_gap_with_spin_orbit_eV": 2.22, "magnetic_order": "none"}, "run_times": {"this_property": ["HSE06 single point with band energies (40 atoms, 32 k-points, bands at 2 k-points): 57 s on 32 vCPUs (AMD EPYC).", "HSE06 single point with band energies (40 atoms, 9 k-points, bands at 2 k-points): 36 s on 16 vCPUs (AMD EPYC).", "HSE06+SOC single point with band energies (40 atoms, 9 k-points, bands at 2 k-points): 2.6 min on 32 vCPUs (AMD EPYC).", "Together these used 2.1 vCPU-hours."]}}